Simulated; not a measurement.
{"formula": "SrCaAg2Bi2", "space_group": "P-3m1", "property": "electric field gradients and quadrupole couplings", "method": {"name": "r²SCAN+rVV10", "program": "dft", "known_error": "In our tests on 74 crystals, 83 quadrupole couplings of various elements lay typically 10% from the measured ones, and within 25% four times in five, though small ones can be far off."}, "notes": ["The gradients are for atoms at rest. Vzz is the tensor's principal value of largest size. A coupling is the size of eQVzz/h, for the isotope's tabulated quadrupole moment Q (Stone, IAEA, INDC(NDS)-0833, 2021, and for Bi arXiv:2503.19488). The gradients are calculated with harder PAW data than usual, which can change the gradients at elements other than Bi by about a tenth.", "Spin–orbit coupling is left out, which can move the gradients at and beside Bi. In our tests it moved some heavy elements' by next to nothing, and Bi's in Bi₂Se₃ by over half."], "caution": "Some of these results are doubtful; see the notes after them.", "structure": {"cell": {"a": 4.848, "c": 8.229}, "sites": [["Sr", "1a", 0, 0, 0], ["Ca", "1b", 0, 0, 0.5], ["Ag", "2d", "1/3", "2/3", 0.2961], ["Bi", "2d", "1/3", "2/3", 0.7469]], "relaxed_in": "r²SCAN+rVV10", "starting_structure": "a calculated one from the Alexandria database"}, "values": {"sites": {"Sr": {"Vzz_1e21_V_per_m2": 0.6, "asymmetry": 0.0, "isotope": "87Sr", "quadrupole_coupling_size_MHz": 4.4, "highest_NQR_line_MHz": 0.733}, "Ca": {"Vzz_1e21_V_per_m2": 0.32, "asymmetry": 0.0, "isotope": "43Ca", "quadrupole_coupling_size_MHz": 0.313, "highest_NQR_line_MHz": 0.067}, "Ag": {"Vzz_1e21_V_per_m2": 11.3, "asymmetry": 0.0}, "Bi": {"Vzz_1e21_V_per_m2": -26.3, "asymmetry": 0.0, "Vzz_axis": "along c", "isotope": "209Bi", "quadrupole_coupling_size_MHz": 268, "highest_NQR_line_MHz": 44.7}}}, "ground_state": {"method": "r²SCAN+rVV10", "program": "dft", "energy_above_hull_meV_per_atom": 15, "magnetic_order": "none"}, "notes_on_the_results": {"notes": ["By Löwdin's projections, Bi's p orbital along the axis of Vzz holds 1.46 electrons, and the two across it 1.33 each on average. These counts move charge from anions to cations, so they compare only between sites with like neighbours, and to about 0.03 electron. In our tests an imbalance of under 0.2 electron followed the gradient poorly.", "At Sr, Ca and Ag, a coarser mesh of k-points may change the gradient by up to a quarter, or by 0.04 × 10²¹ V/m² where it is small.", "The remaining notes are on the crystal's structure and ground state.", "The ground state's bands, in r²SCAN+rVV10, touch or overlap only slightly, and that functional can close a real gap.", "Spin–orbit coupling takes the ground state's density of states at the Fermi level from 0.02 to 0.05 per eV per atom."]}, "run_times": {"this_property": ["r²SCAN+rVV10 single point with electric field gradients, 2 runs (6 atoms, 800 eV cutoff): 18 s (1,352 k-points) and 34 s (2,890 k-points) on 16 vCPUs (AMD EPYC).", "r²SCAN+rVV10 single point (6 atoms, 600 k-points): 20 s on 4 vCPUs (AMD EPYC).", "Together these used 15 vCPU-minutes."]}}